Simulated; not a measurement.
{"formula": "Dy2Al3Ge4", "space_group": "Cmce", "property": "optical response and colour of a metal", "method": {"name": "r²SCAN", "program": "our DFT code", "known_error": "In our tests on 21 metals, its reflectance near 633 nm missed the measured one by 4 percentage points in the median, but by 19 to 28 in copper, TiN and AuAl₂, and in an earlier test by 38 in VN."}, "notes": ["The spectrum is that of independent particles, without local fields or spin–orbit coupling. The free electrons' damping isn't calculated, but taken as 0.1 eV. The transitions between bands are smeared by 0.1 eV, and their lifetimes, which would smooth peaks and dips, are left out.", "A reflectance is a flat surface's at normal incidence, and the colour is that of its mirror reflection in daylight. They and ε are means over polarisations. The film is free-standing and has that mean ε, and the sunlight is AM1.5G. The sphere is far smaller than the wavelength, and a value for a range is a mean over photon energy.", "The 4f electrons of Dy are held in the core, so every transition from or to them is missing.", "The lowest plasmon is taken as the first energy at which ε₁ rises through zero with an ε₂ under 2, or under 5 if that zero is sharp. The strongest peak of energy loss can lie far higher. Over 8 eV ε₁ often grazes zero, so the plasmon can be many eV wide, and another zero could have counted. Its energy hasn't been tested against measurement.", "The remaining notes are on the crystal's structure and ground state.", "Dy is calculated as trivalent, with its 4f electrons held in the core, so their moment and levels are left out. Its PAW file is pslibrary's, regenerated with an added f projector that was set by agreement with VASP."], "values": {"unscreened_plasma_energy_of_free_electrons_eV": 3.69, "least_unscreened_plasma_energy_over_polarisations_eV": 1.88, "polarisation_of_plasmon_and_onset": "along a", "lowest_plasmon_eV": 16.04, "interband_onset_eV": null, "reflectance_percent": {"450 nm": 62, "550 nm": 63, "633 nm": 63, "650 nm": 63}, "permittivity_at_633_nm": {"ε1": 1.1, "ε2": 35}, "interband_ε2": {"0.5 eV": 46, "0.75 eV": 38, "1 eV": 42, "1.25 eV": 44, "1.5 eV": 43, "2 eV": 35, "3 eV": 24, "5 eV": 8.2}, "colour_CIELAB": {"L*": 83, "a*": 0, "b*": 1, "C*": 1}, "sunlight_absorbed_by_an_opaque_piece_percent": 37, "daylight_through_a_10_nm_film_percent": 12, "width_of_hyperbolic_range_eV": 0.0, "absorption_of_a_small_sphere_in_water_um2_per_um3": {"400 to 700 nm": 9.1, "700 to 1350 nm": 2.9}, "mean_interband_ε2_from_800_to_2500_nm": 42}, "structure": {"cell": {"a": 6.012, "b": 14.626, "c": 7.819}, "sites": [["Dy", "8f", 0, 0.1144, 0.4191], ["Al", "4a", 0, 0, 0], ["Al", "8e", 0.25, 0.2845, 0.25], ["Ge", "8e", 0.25, 0.4556, 0.25], ["Ge", "8f", 0, 0.1866, 0.0547]], "relaxed_in": "r²SCAN", "starting_structure": "a calculated one from the Materials Project"}, "ground_state": {"method": "r²SCAN", "program": "our DFT code", "energy_above_hull_meV_per_atom": 55, "magnetic_order_without_4f_moments": "none"}, "notes_on_the_results": {"notes": ["The free electrons' plasma energy is 3.69 eV (5.2 along a, 1.9 along b and 3.2 along c). The plasmon is given for light polarised along a, where the crystal conducts best. That polarisation's ε₁ first rises through zero at 1.27 eV, but with an ε₂ of 36 that is too damped to count as a plasmon. The lowest zero that is sharp, or has little loss, is the plasmon at 16.04 eV.", "For light polarised along a, the ε₂ of the transitions between bands is already over 1 at 0.3 eV, the lowest energy that is looked at, so no onset is given. A clear window, in which it stays under 1 just above the plasmon, is looked for only where the plasmon lies under 5 eV.", "At 633 nm, by axis, ε is −4.0 + 29i along a, 12 + 38i along b and −4.8 + 40i along c. Depending on the polarisation, it reflects 62% along a, 60% along b and 66% along c, a contrast of 6 points.", "The absorption of a small sphere of it in water has no strong, clear peak between 0.5 and 5 eV, but rises to 51 μm² per μm³ by 5 eV. The sphere's plasmon needs ε₁ near −3.5 and a small ε₂.", "From 0.3 eV, the lowest energy that is looked at, to 1.27 eV, ε₁ is negative for one polarisation and positive for another, and that is the widest of several such stretches. But to count as hyperbolic it has to be larger in size than ε₂ in both, and no such range is 0.05 eV wide. Within that stretch it comes nearest at 0.69 eV, where ε is −33 + 47i along a, 22 + 31i along b and 31 + 46i along c."]}, "run_times": {"this_property": ["Our DFT code, r²SCAN single point with independent-particle optics (18 atoms, 192 k-points, 120 empty bands): 62 min on 16 vCPUs (AMD EPYC)."]}}